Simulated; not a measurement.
{"formula": "YCu4Ga", "space_group": "Cmmm", "property": "relaxed structure and formation energy", "method": {"name": "r²SCAN", "program": "dft", "known_error": "On alloys and other crystals with few anions or none in our tests, it missed measured formation enthalpies by 0.05 eV per atom and volumes by 1.5% on average. Its competing phases and elements may have used any of our builds. Put on one zero, their energies agreed within 0.13 meV per atom in nine of ten, but about one magnetic run in fifty ended in another state."}, "notes": ["A learned potential took the relaxation's first steps, and DFT finished it. No distortion of lower symmetry was looked for, except any that an order of spins or orbitals brings, so the crystal may be unstable against one.", "The hull is built from a list of measured and predicted phases of these elements, in the same method. Most of those were relaxed by a learned potential and then loosely by DFT, which in a few left the potential's cell as it was.", "In our tests the cohesive energies of 22 transition metals missed by 0.4 eV per atom on average, and a compound carries its elements' errors in proportion.", "The states at the Fermi level are averaged over about 0.1 eV.", "A label such as Cu1 counts that element's sites, in the structure's order.", "The formation energy is relative to hcp Y (ferromagnetic in r²SCAN, unlike the real metal; the moments lower that metal by about 40 meV per Y atom), fcc Cu and α-Ga."], "caution": "Some of these results are doubtful; see the notes after them.", "structure": {"cell": {"a": 5.042, "b": 8.683, "c": 4.107}, "sites": [["Y", "2a", 0, 0, 0], ["Cu", "4f", 0.25, 0.25, 0.5], ["Cu", "4i", 0, 0.331, 0], ["Ga", "2c", 0.5, 0, 0.5]], "relaxed_in": "r²SCAN", "before_relaxation": {"source": "a guess, made by putting other elements into another crystal's structure, and relaxing or resizing it with learned potentials", "space_group": "Cmmm", "cell": {"a": 5.036, "b": 8.721, "c": 4.084}, "sites": [["Y", "2a", 0, 0, 0], ["Cu", "4f", 0.25, 0.25, 0.5], ["Cu", "4i", 0, 0.3305, 0], ["Ga", "2c", 0.5, 0, 0.5]]}}, "values": {"formation_energy_eV_per_atom": -0.321, "energy_above_hull_meV_per_atom": 0, "cohesive_energy_eV_per_atom": 4.08, "band_gap_eV": 0.0, "states_at_fermi_level_per_eV_per_atom": 0.43, "unenhanced_sommerfeld_coefficient_mJ_per_K2_per_mol_of_atoms": 1.02, "density_g_per_cm3": 7.63, "volume_Å3_per_atom": 14.98, "magnetic_order": "none", "dimensions_of_bonding": 3, "is_polar": false, "nearest_neighbours_Å": {"Cu–Cu": 2.51, "Cu–Ga": 2.51, "Y–Cu": 2.87}, "neighbours": {"Y": "14 Cu (2 at 2.87, 4 at 2.92 and 8 at 3.24 Å) and 4 Ga at 3.25 Å", "Cu1": "6 Cu (4 at 2.51 and 2 at 2.52 Å), 2 Ga at 2.51 Å and 4 Y at 3.24 Å [icosahedron]", "Cu2": "7 Cu (4 at 2.51, 2 at 2.89 and 1 at 2.93 Å), 2 Ga at 2.52 Å and 3 Y (1 at 2.87 and 2 at 2.92 Å)", "Ga": "8 Cu (4 at 2.51 and 4 at 2.52 Å) and 4 Y at 3.25 Å [icosahedron]"}, "lowest_mixture_of_other_formulas": [{"formula": "Y2Cu7Ga3", "space_group": "P2/m", "share_of_atoms": 0.667, "formation_energy_eV_per_atom": -0.37, "structure_is_by_analogy": true}, {"formula": "YCu5", "space_group": "P6/mmm", "share_of_atoms": 0.333, "formation_energy_eV_per_atom": -0.194, "structure_is_from": "the Materials Project"}], "energy_above_that_mixture_meV_per_atom": -10}, "notes_on_the_results": {"notes": ["Learned potentials relaxed some other structures of this formula and put them higher, and DFT didn't calculate them, so one may still be lower. The nearest is in space group F-43m, and is estimated to lie about 45 meV per atom higher.", "The relaxed crystal is itself among the listed phases, one built by analogy with a form of CeCu₄Ga.", "No lower state came from starting with parallel spins."]}, "run_times": {"relaxation_and_ground_state": ["The learned potential PET-MAD, first guess at the structure, which DFT may not use (6 atoms): 17 s on 4 vCPUs (AMD EPYC).", "r²SCAN single point, 5 runs (6 atoms): from 13 s (96 k-points, spin-polarised) to 19 s (360 k-points, spin-polarised, light settings) on 4 vCPUs (Intel Xeon), summing to 79 s.", "r²SCAN relaxation (6 atoms, 420 k-points, 5 steps): 21 s on 4 vCPUs (Intel Xeon).", "r²SCAN relaxation (6 atoms, 1,000 k-points, 5 steps): 12 s on 16 vCPUs (Intel Xeon).", "r²SCAN single point with band energies (6 atoms, 504 k-points, bands at 393 k-points): 5 s on 16 vCPUs (AMD EPYC).", "Together these used 12 vCPU-minutes."]}}